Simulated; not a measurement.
{"formula": "LiGaO2", "space_group": "Pna2_1", "property": "the gap in a hybrid whose exact exchange follows the crystal's screening at every distance", "method": {"name": "a range-separated dielectric-dependent hybrid, starting from the crystal as relaxed in r²SCAN", "program": "dft", "run_in": "DD-RSH-CAM with spin–orbit coupling", "in_general": "DD-RSH-CAM (Chen et al., 2018, Phys. Rev. Materials 2, 073803) has full exact exchange at short range, and at long range a share 1/ε∞, by r²SCAN. Elements beyond Ni bring spin–orbit coupling, except beside some lanthanides. Zero-point motion is omitted. On 37 semiconductors without O or Cu, at measured cells, its mean error was 0.16 eV, and plain HSE06's 0.22. Many oxides' gaps are 0.5 to 1 eV too wide. The DFT code gives the permittivity, the screening and the levels. Our own scripts fit the range, and find the band edges, taking levels between the k-mesh's points from a like hybrid of shorter range."}, "notes": ["The DFT code calculated the crystal as relaxed in r²SCAN, with no atom moved, and made its orbitals self-consistent in the dielectric-dependent hybrid DD-RSH-CAM. Here its share of exact exchange falls from 100% at short range to 32.2% at long range, and the rest is PBE's. The share is half way down when two electrons are 0.35 Å apart."], "structure": {"cell": {"a": 5.394, "b": 6.35, "c": 5.007}, "sites": [["Li", "4a", 0.0821, 0.1243, 0], ["Ga", "4a", 0.0828, 0.6261, -0.0042], ["O", "4a", 0.07, 0.6133, 0.6258], ["O", "4a", 0.0911, 0.1374, 0.6053]], "relaxed_in": "r²SCAN", "starting_structure": "a measured one from the Crystallography Open Database"}, "values": {"band_gap_by_DD-RSH-CAM_in_eV": 7.16, "excess_of_the_least_direct_gap_over_the_band_gap_by_DD-RSH-CAM_in_eV": 0, "electronic_permittivity_by_r²SCAN": 3.11, "inverse_range_of_the_screening_in_Å⁻¹": 1.37}, "notes_on_the_results": {"notes": ["The share at long range is the inverse of the electronic permittivity, which by perturbation theory in r²SCAN is 3.11, the mean of the principal values 3.04, 3.14 and 3.15.", "The inverse range, μ = 1.37 Å⁻¹, is fitted to the screening, as calculated at 708 wavevectors in the random-phase approximation on r²SCAN's bands.", "Band gap in DD-RSH-CAM, with spin–orbit coupling: 7.16 eV, direct, at Γ. Without the coupling the band gap is the same."]}, "run_times": {"this_calculation": ["r²SCAN DFPT permittivity and Born charges with their ground state (16 atoms, 54 k-points, 96-point k-mesh for the field's response in a reduced basis): 65 s on 16 vCPUs (AMD EPYC).", "RPA@r²SCAN dielectric matrix at one q-point with its ground state (16 atoms, 4 k-points, 715 empty bands, 150 eV screening cutoff): 13 s on 16 vCPUs (AMD EPYC).", "DD-RSH-CAM single point (16 atoms, 36 k-points): 19 s on 16 vCPUs (AMD EPYC).", "DD-RSH-CAM's screened stand-in single point with band energies (16 atoms, 36 k-points, bands at 4 k-points): 57 s on 16 vCPUs (Intel Xeon).", "r²SCAN+SOC single point with band energies (16 atoms, 36 k-points, with a search for the band edges over many further k-points): 59 s on 16 vCPUs (AMD EPYC).", "DD-RSH-CAM+SOC single point (16 atoms, 36 k-points): 2.6 min on 16 vCPUs (Intel Xeon).", "Together these used 98 vCPU-minutes."]}}